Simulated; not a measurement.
{"formula": "Rh2CrGe", "space_group": "Fm-3m", "property": "Bader charges", "method": {"name": "r²SCAN, with Bader's analysis of the density", "program": "our DFT code", "known_error": "In our tests on over 100 crystals, our DFT code's and VASP's mean charges of an element differed by 0.01 e in the median, and by about 0.3 e at most, in perchlorates, where our DFT code's match a calculation with all the electrons."}, "notes": ["A Bader charge is not an oxidation state: in a salt it's usually smaller, and in an alloy it also counts how the atoms share the space.", "Our own script averages the atoms' charges, and gives any maximum of the density on a bond between two like atoms of a non-metal or metalloid to those atoms.", "Electrons between the atoms, as in an electride, count as an atom's unless the density has a maximum there.", "The remaining notes are on the crystal's structure and ground state.", "r²SCAN puts the magnetic metals Cr, Fe and Co too low in energy beside many of their compounds, so one that has been made can seem unstable, most of all where that element is among its competing phases.", "r²SCAN can give a metal moments that are too large, or that the real one lacks, and can choose the wrong order."], "structure": {"cell": {"a": 6.035}, "sites": [["Rh", "8c", 0.25, 0.25, 0.25], ["Cr", "4a", 0, 0, 0], ["Ge", "4b", 0.5, 0.5, 0.5]], "relaxed_in": "r²SCAN", "starting_structure": "a guess, made by putting other elements into another crystal's structure, and relaxing or resizing it with learned potentials"}, "values": {"mean_charges_e": {"Rh": -0.62, "Cr": 0.95, "Ge": 0.29}, "mean_basin_volumes_Å3": {"Rh": 16.1, "Cr": 9.8, "Ge": 13.0}}, "ground_state": {"method": "r²SCAN", "program": "our DFT code", "energy_above_hull_meV_per_atom": 58, "magnetic_order": "ferromagnetic"}, "notes_on_the_results": {"notes": ["The remaining notes are on the crystal's structure and ground state.", "The crystal lies 58 meV per atom above another structure of this formula, one built by analogy with a form of Rh₂CrSn, in space group I4/mmm."]}, "run_times": {"this_property": ["Our DFT code, r²SCAN single point with Bader charges (4 atoms, 16×16×16 k-mesh, spin-polarised): 50 s on 4 vCPUs (Intel Xeon)."]}}